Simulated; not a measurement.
{"formula": "Sr2MgBiSb", "space_group": "Cmc2_1", "property": "lattice thermal conductivity", "of": {"temperature_K": 300}, "method": {"name": "the phonons' Boltzmann equation with three-phonon, four-phonon and isotope scattering, and wave-like tunnelling between branches, on forces from r²SCAN+rVV10", "program": "The DFT code, phono3py 4.13 and FourPhonon 1.3, with our own scripts for the force constants", "known_error": "In our test of r²SCAN near 300 K on 44 crystals that are bonded in three dimensions, it lay typically 13% above single crystals' measured values and 50% above polycrystals', and one in ten was off by a factor of 2."}, "notes": ["Sr and Mg are ordered here on sites with like surroundings, over which a real sample may mix them at random. The conductivity is the ordered model's. Scattering by disorder is left out, so the disordered alloy's may be several times lower, above all where it mixes unlike masses.", "The conductivity is a mean over directions, for the perfect lattice as it is at 0 K, whether or not that survives to this temperature.", "The force constants were fitted to the forces in 142 randomly displaced supercells, with Born charges found by perturbation theory with r²SCAN.", "The strongest bonds set the cubic forces' share, which says little of a loosely held atom.", "The carriers' medians are weighted by the heat that each mode carries, and that of the free path needn't be the product of the other two. These medians follow whichever modes still carry the heat, so more scattering can raise them.", "Branches are counted from the lowest at each wavevector.", "The phonons' mesh has 810 wavevectors, and a listed mode's share of the heat is that of all its equivalent wavevectors together. The modes nearest Γ also stand for the longer waves that the mesh misses, so their shares, and those of the lowest frequencies, depend on the mesh.", "Tunnelling between branches is in the conductivity, and is left out of the shares of the heat and of the medians.", "An element's sites are numbered in the order in which the structure lists them.", "Wavevectors q are in the reciprocal axes of the conventional cell. After ≡ comes the shortest equivalent one.", "The vibrations are calculated without spin–orbit coupling, which can shift them with such heavy atoms.", "The remaining notes are on the crystal's structure and ground state.", "Without spin–orbit coupling, the gap in r²SCAN+rVV10 of a compound of Pb, Bi or Po can be far wider than the real one, as it is in PbTe and Bi₂Te₃.", "With spin–orbit coupling a gap in r²SCAN+rVV10 is usually too narrow, so it needn't be nearer the real one than the gap without."], "structure": {"cell": {"a": 4.822, "b": 18.128, "c": 7.845}, "sites": [["Sr", "4a", 0, 0.0262, 0], ["Sr", "4a", 0, 0.1993, 0.3149], ["Mg", "4a", 0, 0.4051, 0.1557], ["Bi", "4a", 0, 0.173, 0.7501], ["Sb", "4a", 0, 0.4371, 0.7875]], "relaxed_in": "r²SCAN+rVV10", "starting_structure": "a calculated one from the Open Quantum Materials Database"}, "values": {"conductivity_W_per_m_K": 1.6, "conductivity_by_axis_W_per_m_K": {"a": 2.0, "b": 1.2, "c": 1.4}, "isotopically_pure_conductivity_W_per_m_K": 1.6, "conductivity_in_100_nm_grains_W_per_m_K": 1.1, "conductivity_by_axis_within_one_100_nm_grain_W_per_m_K": {"a": 1.5, "b": 0.8, "c": 1.1}, "frequency_below_which_heat_is_carried_in_100_nm_grains_cm-1": {"50%": 41, "90%": 96}, "percent_of_heat_by_the_lowest_three_branches_in_100_nm_grains": 57, "lattice_thermal_diffusivity_mm2_per_s": 1.3, "isochoric_heat_capacity_MJ_per_m3_K": 1.17, "heat_carriers": {"median_free_path_nm": 21, "median_speed_km_per_s": 1.6, "median_lifetime_ps": 12, "percent_of_heat_capacity_that_carries_half_the_heat": 1.3}, "frequency_below_which_heat_is_carried_cm-1": {"50%": 32, "90%": 81}, "percent_of_heat_by_frequency_cm-1": {"0 to 20": 26, "20 to 40": 36, "40 to 60": 18, "60 to 80": 10, "80 to 100": 4, "100 to 120": 3, "over 120": 4}, "percent_of_heat_by_branch": {"1": 21, "2": 20, "3": 27, "4": 7, "5": 5, "6": 4, "7 to 30": 17}, "modes_that_carry_the_most_heat": [{"branch": 3, "at": "q = (1/15, 0, 0)", "equivalent_wavevectors": 2, "frequency_cm-1": 18, "speed_km_per_s": 3.8, "lifetime_ps": 100, "percent_of_heat": 4.8}, {"branch": 3, "at": "q = (0, 0, 1/9)", "equivalent_wavevectors": 2, "frequency_cm-1": 12, "speed_km_per_s": 2.4, "lifetime_ps": 140, "percent_of_heat": 2.6}, {"branch": 2, "at": "q = (1/15, 1/3, 1/9)", "equivalent_wavevectors": 8, "frequency_cm-1": 18, "speed_km_per_s": 1.9, "lifetime_ps": 56, "percent_of_heat": 2.4}, {"branch": 3, "at": "q = (0, 1/3, 1/9)", "equivalent_wavevectors": 4, "frequency_cm-1": 24, "speed_km_per_s": 3.0, "lifetime_ps": 39, "percent_of_heat": 2.4}, {"branch": 3, "at": "q = (1/15, 0, 1/9)", "equivalent_wavevectors": 4, "frequency_cm-1": 24, "speed_km_per_s": 3.5, "lifetime_ps": 30, "percent_of_heat": 2.1}, {"branch": 3, "at": "q = (0, 1/3, 0)", "equivalent_wavevectors": 2, "frequency_cm-1": 21, "speed_km_per_s": 3.2, "lifetime_ps": 43, "percent_of_heat": 2.1}, {"branch": 3, "at": "q = (1/15, 1/3, 1/9)", "equivalent_wavevectors": 8, "frequency_cm-1": 32, "speed_km_per_s": 3.4, "lifetime_ps": 13, "percent_of_heat": 1.8}, {"branch": 1, "at": "q = (1/15, 0, 0)", "equivalent_wavevectors": 2, "frequency_cm-1": 11, "speed_km_per_s": 2.3, "lifetime_ps": 98, "percent_of_heat": 1.6}], "heat_capacity_weighted_anharmonic_linewidth_percent_of_frequency": 1.9, "cubic_forces_at_classical_thermal_displacements_percent_of_harmonic": 18, "four_phonon_percent_of_heat_carrying_phonons_scattering": 12, "tunnelling_percent_of_conductivity": 5}, "ground_state": {"method": "r²SCAN+rVV10", "program": "dft", "energy_above_hull_meV_per_atom": 0, "magnetic_order": "none"}, "notes_on_the_results": {"notes": ["The conductivity would be 17% higher without four-phonon scattering, and 1% lower in the relaxation-time approximation.", "Our own correction for the longest sound waves, which phono3py's mesh samples poorly, gives 11% of the conductivity.", "The grains' walls are taken to scatter every phonon. The conductivity in grains includes 0.09 W/(m K) of tunnelling, which was calculated again with the walls' scattering added to the modes' widths. The values by axis within one grain include tunnelling.", "Tunnelling isn't calculated again for the mean values without four-phonon scattering and with one isotope of each element, but is held at 0.09 W/(m K).", "By the fitted force constants, the lowest optical mode at Γ is 50 cm⁻¹, moving the atoms mostly along c, with 80% of its kinetic energy on Bi and 16% on Sr (13% on Sr2); and the lowest mode of the waves that double the cell, at q = (1, 0, 1/2) ≡ (0, 1, 1/2), is 18 cm⁻¹, moving the atoms mostly along c, with 52% of its kinetic energy on Bi and 38% on Sr (29% on Sr2). Under 40 cm⁻¹ the fit can be off by tens of cm⁻¹, and can hide a weak instability. A mode can be low because its atoms are heavy, so these shares needn't show which atom is held most loosely.", "A separate calculation of its harmonic spectrum, by frozen waves, found no imaginary mode at its own wavevectors."]}, "run_times": {"this_property": ["Drawing of randomly displaced supercells: 1 s on 4 vCPUs (AMD EPYC).", "r²SCAN+rVV10 single point, 146 runs: from 7 s (40 atoms, 4 k-points) to 78 s (50 atoms, 2×2×2 k-mesh) on 16 vCPUs, summing to 37 min.", "r²SCAN DFPT permittivity and Born charges with their ground state (10 atoms, 80 k-points, 270-point k-mesh for the density and further k-points of its own for the field's response): 85 s on 16 vCPUs (AMD EPYC).", "phono3py and FourPhonon, phonon Boltzmann transport with three-phonon scattering and randomly sampled four-phonon processes, after a fit of force constants to given forces (10 atoms, 810 three-phonon q-points): 4.4 min on 16 vCPUs (AMD EPYC).", "Together these used 11 vCPU-hours."]}}